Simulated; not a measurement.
{"material": "amorphous Zr₅₄La₂₆Al₂₀ oxide", "family": "optical oxide films and glasses", "design": {"base": "Zr", "second": "Al", "second_percent": 20, "third": "La", "third_percent": 26, "fourth": null, "fourth_percent": 0}, "nominal_atomic_percent": {"Al": 7.22, "La": 9.39, "O": 63.9, "Zr": 19.49}, "method": "One cell of this glass, which learned potentials quenched from the melt and DFT then relaxed. One cell's values scatter about the glass's. Springs kept the hot anions from pairing. So fast a quench leaves more disorder than a real glass has, and the composition may really crystallise or unmix. VASP then calculated the cells in r²SCAN+rVV10 at one k-point, without spin. A cell counts as relaxed if no force is over 0.15 eV/Å. A learned potential proposes how the ions follow a strain or a field, and directions in which it slides are pinned. That can leave one cell's modulus a fifth too high. The moduli are Voigt's averages, an upper bound. Neighbours are counted within 1.32 times the cation's usual distance to its three nearest anions, and their means are over the cations. The mean bond length averages each kind of bond's median. The formation energy is from the elements' crystals and molecules, whose runs had their own cutoff and k-meshes, with no correction. The electrons' responses are plain r²SCAN's. The spectrum is of independent electrons on a finer mesh, with the empty bands raised by HSE06's shift. Tauc's line is fitted where α is 30,000 to 200,000 per cm, and no gap is given where it ends well below the cells' lowest transitions. The index is at 633 nm, from ε∞ in a finite field, with that spectrum's dispersion.", "check_against_measurements": {"summary": "Against measurements on dense films and bulk glasses of oxides and oxynitrides, this method's mean error, and its root-mean-square error in a change, were: density 1% low and 5% (45 cases); Young's modulus 18% low and 21% (29 cases); index 1% high and 3% (34 cases); dielectric constant κ 3% low and 37% (76 cases); Tauc gap 13% low and 23% (31 cases, and 1 with no value). Over amorphous materials of all sorts, they were 1% high and 2% for 50 bond lengths, and 1% high and 13% for 53 coordination numbers. No formation energy or thermal conductivity was compared.", "properties": {"density": {"bar": "met", "least_change_taken_as_resolved": "12%"}, "Young's modulus": {"bar": "missed, with an error in a change of 21% (23% among films), against a bar of 11% and 64% for predicting no change", "least_change_taken_as_resolved": "26%"}, "refractive index": {"bar": "missed, with an error in a change of 4.1% among films, against a bar of 3.5% and 19% for predicting no change", "least_change_taken_as_resolved": "7%"}, "dielectric constant κ": {"bar": "missed, with an error in a change of 37% (45% among films), against a bar of 15% and 90% for predicting no change", "least_change_taken_as_resolved": "57%"}, "Tauc gap": {"bar": "missed, with an error in a change of 23%, against a bar of 9% and 39% for predicting no change", "least_change_taken_as_resolved": "26%"}, "mean bond length": {"bar": "missed, with an error in a change of 2.7% among films, against a bar of 2% and 22% for predicting no change", "least_change_taken_as_resolved": "4%"}, "mean coordination number": {"bar": "missed, with an error in a change of 13% (15% among films), against a bar of 10% and 69% for predicting no change", "least_change_taken_as_resolved": "17%"}}}, "known_limit": "In the comparison with measurements, five of nine films with much La or Zr had a calculated κ of 1.6 to 1.8 times the measured one, though two of LaLuO₃ had a third too little. So a rise in κ that comes from adding either may not be real.", "atoms_in_the_cell": {"Al": 7, "La": 9, "O": 62, "Zr": 19}, "density_g_per_cm3": 5.435, "youngs_modulus_gpa": 109.248, "mean_coordination": 6.343, "mean_bond_length_angstrom": 2.214, "formation_energy_ev_per_atom": -3.622, "bulk_modulus_gpa": 102.628, "shear_modulus_gpa": 41.301, "failures": [], "structure_from_the_learned_potential": {"cubic_cell_side_angstrom": 10.842, "positions_angstrom": {"Al": [[4.381, 6.487, 3.926], [3.126, 3.843, 7.977], [0.902, 5.013, 0.393], [0.418, 6.569, 3.154], [6.681, 0.892, 0.601], [8.104, 1.018, 8.929], [4.615, 3.792, 5.29]], "La": [[7.574, 5.983, 4.601], [3.651, 6.926, 7.25], [9.1, 9.765, 3.57], [4.453, 5.831, 10.727], [1.548, 10.066, 8.089], [6.202, 3.272, 8.103], [5.072, 9.625, 9.41], [2.482, 1.329, 5.162], [1.684, 8.199, 0.323]], "O": [[9.744, 10.034, 6.091], [1.263, 8.299, 6.442], [2.765, 1.661, 2.467], [3.99, 2.883, 6.768], [3.27, 10.204, 6.314], [1.987, 4.883, 7.165], [6.347, 3.165, 5.82], [7.685, 5.153, 7.79], [8.238, 1.058, 7.168], [3.118, 10.093, 3.738], [4.495, 3.417, 0.925], [4.776, 0.93, 4.523], [1.359, 4.005, 1.746], [8.343, 7.348, 2.46], [6.2, 1.38, 2.389], [5.775, 9.09, 6.931], [8.817, 1.523, 4.305], [0.912, 1.091, 6.853], [3.724, 5.719, 2.488], [8.715, 8.006, 7.695], [0.606, 10.589, 3.914], [7.483, 10.156, 1.04], [10.169, 1.658, 1.967], [5.148, 3.442, 3.556], [1.555, 6.195, 4.55], [2.188, 5.98, 10.571], [10.076, 3.355, 6.698], [4.903, 0.459, 0.468], [3.07, 8.368, 8.971], [3.3, 0.336, 9.127], [10.439, 9.733, 1.38], [8.689, 2.871, 9.084], [4.895, 5.548, 5.379], [5.658, 7.202, 8.938], [0.113, 4.038, 9.931], [9.405, 0.647, 10.069], [8.167, 8.111, 5.257], [6.47, 1.285, 9.545], [7.888, 7.819, 10.781], [10.273, 5.877, 6.683], [6.79, 5.332, 0.851], [9.436, 4.126, 1.306], [4.474, 4.922, 8.445], [10.141, 5.18, 3.844], [2.82, 3.742, 4.63], [9.166, 5.912, 9.794], [4.944, 8.096, 0.591], [2.59, 10.342, 1.054], [6.966, 10.638, 5.097], [10.833, 8.903, 9.625], [5.598, 9.548, 3.065], [0.012, 6.366, 1.327], [0.359, 2.711, 4.561], [3.804, 7.884, 4.89], [2.853, 3.073, 9.474], [5.97, 6.926, 3.313], [1.023, 1.45, 0.082], [7.673, 2.383, 0.712], [7.711, 3.722, 3.428], [10.561, 7.962, 4.178], [7.735, 9.986, 8.899], [1.704, 7.834, 2.628]], "Zr": [[7.584, 6.912, 8.858], [0.977, 0.371, 1.953], [3.052, 1.547, 10.621], [3.153, 3.797, 2.582], [4.893, 9.753, 5.191], [6.489, 8.269, 1.777], [9.187, 9.522, 10.551], [7.763, 9.743, 6.806], [8.786, 6.052, 0.946], [6.697, 1.787, 4.394], [9.653, 4.496, 8.305], [1.843, 8.686, 4.413], [0.836, 4.607, 5.509], [9.929, 2.482, 0.049], [9.988, 1.429, 6.043], [9.713, 3.221, 3.192], [6.4, 3.544, 1.783], [10.156, 7.812, 6.21], [4.327, 0.196, 2.419]]}}, "structure_relaxed_by_dft": {"cubic_cell_side_angstrom": 10.836, "positions_angstrom": {"Al": [[4.412, 6.487, 3.922], [3.118, 3.834, 7.971], [0.884, 5.008, 0.405], [0.402, 6.575, 3.164], [6.677, 0.903, 0.605], [8.103, 1.025, 8.905], [4.609, 3.78, 5.283]], "La": [[7.526, 5.881, 4.756], [3.642, 6.938, 7.254], [9.084, 9.72, 3.564], [4.452, 5.824, 10.71], [1.557, 10.078, 8.093], [6.204, 3.269, 8.087], [5.074, 9.619, 9.412], [2.481, 1.319, 5.154], [1.691, 8.2, 0.334]], "O": [[9.738, 10.023, 6.082], [1.275, 8.281, 6.461], [2.776, 1.67, 2.453], [3.99, 2.878, 6.76], [3.249, 10.169, 6.296], [1.965, 4.863, 7.162], [6.35, 3.183, 5.801], [7.68, 5.175, 7.708], [8.218, 1.053, 7.138], [3.114, 10.094, 3.735], [4.496, 3.436, 0.917], [4.785, 0.927, 4.538], [1.343, 3.993, 1.754], [8.374, 7.436, 2.418], [6.195, 1.385, 2.388], [5.765, 9.087, 6.932], [8.806, 1.516, 4.27], [0.906, 1.101, 6.856], [3.732, 5.724, 2.497], [8.742, 8.031, 7.726], [0.607, 10.607, 3.929], [7.466, 10.15, 1.036], [10.167, 1.664, 1.946], [5.139, 3.43, 3.555], [1.555, 6.195, 4.549], [2.186, 5.969, 10.595], [10.053, 3.342, 6.664], [4.906, 0.466, 0.467], [3.066, 8.366, 8.977], [3.312, 0.335, 9.133], [10.435, 9.733, 1.385], [8.685, 2.867, 9.052], [4.905, 5.538, 5.379], [5.644, 7.181, 8.921], [0.118, 4.048, 9.912], [9.405, 0.648, 10.042], [8.153, 8.054, 5.303], [6.473, 1.305, 9.536], [7.878, 7.818, 10.75], [10.26, 5.865, 6.675], [6.775, 5.354, 0.879], [9.45, 4.133, 1.289], [4.464, 4.916, 8.431], [10.134, 5.18, 3.844], [2.824, 3.739, 4.626], [9.107, 5.869, 9.786], [4.931, 8.079, 0.595], [2.592, 10.342, 1.054], [6.975, 10.611, 5.074], [10.831, 8.903, 9.629], [5.589, 9.527, 3.071], [0.005, 6.362, 1.334], [0.366, 2.698, 4.539], [3.814, 7.874, 4.87], [2.852, 3.072, 9.47], [6.019, 6.893, 3.341], [1.024, 1.451, 0.073], [7.668, 2.396, 0.713], [7.709, 3.732, 3.433], [10.551, 7.956, 4.201], [7.718, 9.996, 8.89], [1.681, 7.852, 2.641]], "Zr": [[7.578, 6.911, 8.835], [0.964, 0.373, 1.96], [3.057, 1.557, 10.627], [3.147, 3.804, 2.581], [4.899, 9.746, 5.176], [6.481, 8.248, 1.787], [9.177, 9.52, 10.542], [7.756, 9.732, 6.799], [8.77, 6.068, 0.953], [6.702, 1.781, 4.386], [9.668, 4.492, 8.277], [1.845, 8.683, 4.43], [0.834, 4.594, 5.492], [9.934, 2.482, 0.028], [9.983, 1.409, 6.006], [9.715, 3.22, 3.17], [6.395, 3.552, 1.794], [10.154, 7.808, 6.232], [4.319, 0.193, 2.416]]}}, "run_times": ["melt and quench on the learned potential PET-MAD-S 1.6 (with VASP's single points, to correct its pressure), 6 runs (97 atoms): 8,035 to 8,326 s each on 4 vCPUs (AMD EPYC).", "r²SCAN+rVV10 relaxation in VASP, 6 runs (97 atoms): 254 to 1,280 s each on 16 vCPUs (AMD EPYC, Intel Xeon).", "r²SCAN response to a field in VASP, 4 runs (97 atoms): 1,460 to 4,452 s each on 16 vCPUs (AMD EPYC, Intel Xeon).", "r²SCAN+rVV10 force constants in VASP, 4 runs (97 atoms): 611 to 1,697 s each on 16 vCPUs (AMD EPYC, Intel Xeon).", "r²SCAN+rVV10 elastic constants in VASP, 6 runs (97 atoms): 1,027 to 2,046 s each on 16 vCPUs (AMD EPYC, Intel Xeon).", "HSE06 levels in VASP, 4 runs (97 atoms): 192 to 453 s each on 16 vCPUs (AMD EPYC, Intel Xeon).", "r²SCAN optical spectrum in VASP, 4 runs (97 atoms): 702 to 1,482 s each on 16 vCPUs (AMD EPYC)."]}